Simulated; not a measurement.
{"formula": "LiPaMoO4", "space_group": "C2/m", "property": "magnetic ground state among collinear orders", "method": {"name": "r²SCAN+U (U = 2.7 eV on Mo)", "program": "our DFT code", "known_error": "On oxides and halides with a U in our tests, it told rightly whether a magnet has a net moment or is an antiferromagnet in 158 of 184, missed measured ordered moments by 0.3 μB on average, and gave an order to 10 of 11 that really have none."}, "notes": ["The moments are spins alone, and a site's is that within a sphere whose radius is about 0.4 of its atom's shortest bond. That holds only a third to three quarters of a 4d or 5d ion's spin.", "A label such as Mo2 counts that element's sites, in the structure's order.", "The values with spin–orbit coupling rest on a further run, with no atom moved and the spins started along c. All the others leave it out.", "Few compounds of Pa have been made, so a missing competing phase is likelier than usual.", "In r²SCAN+U, our DFT code puts Mo₂O₃, of which our lists have no measured sample, 0.2 eV per Mo below a mixture of Mo and MoO₂, with the metal at its fitted energy. VASP, whose U acts on other orbitals, puts it 0.1 eV above. So the energy of a reaction in which trivalent Mo changes its valence is unsure by a few tenths of an eV per Mo, which can bear on the energy above the hull.", "The gap in r²SCAN+U may be too narrow, but a U on Mo or W can also open a gap in a crystal that is really a metal.", "With a U, an order of the d orbitals can distort a crystal far more than it really does."], "caution": "Some of these results are doubtful; see the notes after them.", "values": {"magnetic_order": "antiferromagnetic", "kind_of_order_is_decided_in_this_method": false, "net_moment_μB_per_formula_unit": 0.0, "site_moments_μB": {"Mo2": [1.69, -1.69], "Mo1": [0.54, -0.54]}, "with_spin_orbit": {"sizes_of_spin_moments_μB": {"Mo": {"from": 0.54, "to": 1.68}}}, "without_it_on_the_same_k_points": {"sizes_of_spin_moments_μB": {"Mo": {"from": 0.54, "to": 1.69}}}, "list_of_orders": [{"order": "the ground state's order (spins opposed in all of the Mo1–Mo2 pairs at 2.98 Å, none at 5.57 Å, none of the Mo2–Mo2 pairs at 5.96 Å and all at 6.00 Å)", "energy_meV_per_magnetic_atom": -290}, {"order": "parallel spins on Mo2 with Mo1 opposed", "energy_meV_per_magnetic_atom": -290}, {"order": "spins opposed in half of the Mo1–Mo2 pairs at 2.98 Å, half at 5.57 Å, all of the Mo2–Mo2 pairs at 5.96 Å and none at 6.00 Å", "energy_meV_per_magnetic_atom": -167}, {"order": "parallel spins", "energy_meV_per_magnetic_atom": 0}]}, "structure": {"cell": {"a": 9.68, "b": 7.077, "c": 5.962, "beta": 118.56}, "sites": [["Li", "4i", 0.3845, 0, 0.608], ["Pa", "4e", 0.25, 0.25, 0], ["Mo", "2a", 0, 0, 0], ["Mo", "2c", 0, 0, 0.5], ["O", "4i", 0.2488, 0, 0.7625], ["O", "4i", 0.2653, 0, 0.2391], ["O", "8j", 0.0036, 0.2259, 0.2574]], "relaxed_in": "r²SCAN+U (U = 2.7 eV on Mo)", "starting_structure": "a calculated one from the Alexandria database"}, "ground_state": {"method": "r²SCAN+U", "program": "our DFT code", "energy_above_hull_meV_per_atom": 236}, "notes_on_the_results": {"notes": ["By their coarse meshes of k-points, the list's energies can be several meV off.", "The crystal's relaxation began in space group Imma with 14 atoms in the primitive cell, and didn't keep that symmetry.", "The lowest calculated mixture of competing phases rests on the fitted energy of Mo, with which that metal's compounds are usually off by 0.1 eV for each of its atoms, and seldom by over 0.3. Alloys and other metal-rich compounds of Mo are left out in r²SCAN+U, and one of them might lower the mixture.", "The magnetic order is undecided, since the lowest states are too close to rank with confidence. One of them has a net moment of 1.0 μB per formula unit, and the values are for another. Spins are opposed in all of the Mo1–Mo2 pairs at 2.98 Å. The spins form alternating (1 0 −1) layers, 2.9 Å apart.", "This is the lowest state found from 19 collinear starts. The list's distances and energies, per Mo, are from rougher runs with fewer k-points, on one structure close to the final one. With the two compared states relaxed and with the full k-points, this state lies 0.2 meV per Mo below the state whose large Mo spins are parallel. The list leaves out further states, from −167 up.", "The electrons with a U may settle in several states, and this is the lowest that a search found in this cell. The orbitals with a U have less symmetry than the starting structure, and the atoms were free to follow.", "A U works against bonds between atoms of Mo or W, and favours moments in their place. In our tests the U stretched the Mo–Mo pairs of four halides 0.6 to 0.7 Å beyond their measured lengths, which r²SCAN alone missed by 0.2 to 0.3. It stretched two other crystals' by 0.2, and left several as they were. In this crystal, atoms of Mo or W have moments, and their polyhedra share edges or faces. Not all such neighbours really bond. But if these do, their moments, their couplings and the gap may be false, and a form with shorter bonds may be more stable. An oxide may also seem much more stable than it is: of 36 with such moments, the U lowered the energy above the hull in 28, and by over 100 meV per atom in 11."]}}